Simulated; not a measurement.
{"formula": "Sr3Ag4Ga4", "space_group": "Immm", "property": "relaxed structure and formation energy", "method": {"name": "r²SCAN", "program": "dft", "known_error": "On alloys and other crystals with few anions or none in our tests, it missed measured formation enthalpies by 0.05 eV per atom and volumes by 1.5% on average. Its competing phases and elements may have used any of our builds. Put on one zero, their energies agreed within 0.13 meV per atom in nine of ten, but about one magnetic run in fifty ended in another state."}, "notes": ["A learned potential took the relaxation's first steps, and DFT finished it. No distortion of lower symmetry was looked for, except any that an order of spins or orbitals brings, so the crystal may be unstable against one.", "The hull is built from a list of measured and predicted phases of these elements, in the same method. Most of those were relaxed by a learned potential and then loosely by DFT, which in a few left the potential's cell as it was.", "In our tests the cohesive energies of 22 transition metals missed by 0.4 eV per atom on average, and a compound carries its elements' errors in proportion.", "The states at the Fermi level are averaged over about 0.1 eV.", "A label such as Sr1 counts that element's sites, in the structure's order.", "The formation energy is relative to fcc Sr (ferromagnetic in r²SCAN, unlike the real metal; the moments lower that metal by about 8 meV per Sr atom), fcc Ag and α-Ga.", "Our list of phases has no other structure of this formula, so none was compared."], "caution": "Some of these results are doubtful; see the notes after them.", "structure": {"cell": {"a": 4.443, "b": 4.581, "c": 26.226}, "sites": [["Sr", "2a", 0, 0, 0], ["Sr", "4j", 0.5, 0, 0.3518], ["Ag", "4i", 0, 0, 0.2497], ["Ag", "4j", 0.5, 0, 0.0978], ["Ga", "4i", 0, 0, 0.4516], ["Ga", "4j", 0.5, 0, 0.1979]], "relaxed_in": "r²SCAN", "before_relaxation": {"source": "a calculated one from the Alexandria database", "space_group": "Immm", "cell": {"a": 4.366, "b": 4.631, "c": 26.937}, "sites": [["Sr", "2a", 0, 0, 0], ["Sr", "4j", 0.5, 0, 0.3524], ["Ag", "4i", 0, 0, 0.2513], ["Ag", "4j", 0.5, 0, 0.0968], ["Ga", "4i", 0, 0, 0.4517], ["Ga", "4j", 0.5, 0, 0.1953]]}}, "values": {"formation_energy_eV_per_atom": -0.366, "energy_above_hull_meV_per_atom": 54, "cohesive_energy_eV_per_atom": 2.93, "band_gap_eV": 0.0, "states_at_fermi_level_per_eV_per_atom": 0.48, "unenhanced_sommerfeld_coefficient_mJ_per_K2_per_mol_of_atoms": 1.13, "density_g_per_cm3": 6.05, "volume_Å3_per_atom": 24.26, "magnetic_order": "antiferromagnetic", "kind_of_order_is_decided_in_this_method": true, "net_moment_μB_per_formula_unit": 0.0, "dimensions_of_bonding": 3, "is_polar": false, "nearest_neighbours_Å": {"Ga–Ga": 2.54, "Ag–Ga": 2.6, "Sr–Ag": 3.39, "Sr–Ga": 3.43}, "neighbours": {"Sr1": "4 Ag at 3.39 Å and 8 Ga at 3.43 Å", "Sr2": "6 Ga (2 at 3.43 and 4 at 3.45 Å) and 8 Ag (4 at 3.45, 2 at 3.48 and 2 at 3.51 Å)", "Ag1": "4 Ga (2 at 2.60 and 2 at 2.67 Å), 4 Ag at 3.19 Å and 4 Sr (2 at 3.48 and 2 at 3.51 Å) [distorted cuboctahedron]", "Ag2": "3 Ga (1 at 2.62 and 2 at 2.63 Å) and 6 Sr (2 at 3.39 and 4 at 3.45 Å)", "Ga1": "1 Ga at 2.54 Å, 2 Ag at 2.63 Å and 6 Sr at 3.43 Å", "Ga2": "5 Ag (2 at 2.60, 1 at 2.62 and 2 at 2.67 Å) and 4 Sr at 3.45 Å"}, "lowest_mixture_of_other_formulas": [{"formula": "SrGa2", "space_group": "P6/mmm", "share_of_atoms": 0.545, "formation_energy_eV_per_atom": -0.602, "structure_is_from": "the Materials Project"}, {"formula": "SrAg5", "space_group": "P6/mmm", "share_of_atoms": 0.364, "formation_energy_eV_per_atom": -0.181, "structure_is_from": "the Materials Project"}, {"formula": "SrAg2", "space_group": "Imma", "share_of_atoms": 0.091, "formation_energy_eV_per_atom": -0.287, "structure_is_from": "the Materials Project"}], "energy_above_that_mixture_meV_per_atom": 54}, "notes_on_the_results": {"notes": ["The relaxed crystal is itself among the listed phases, one from Alexandria.", "Only some starts reach its moments, and DFT often gives such a metal moments that the real one lacks, so this one's may not be real."]}, "run_times": {"relaxation_and_ground_state": ["The learned potential PET-MAD, first guess at the structure, which DFT may not use (11 atoms): 12 s on 4 vCPUs (AMD EPYC).", "r²SCAN single point, 10 runs (11 atoms): from 12 s (120 k-points, light settings) to 38 s (120 k-points, spin-polarised, light settings) on 4 vCPUs (AMD EPYC), summing to 3.8 min.", "r²SCAN single point, 5 runs: from 13 s (11 atoms, 432 k-points) to 92 s (22 atoms, 200 k-points, spin-polarised) on 16 vCPUs (AMD EPYC), summing to 3.1 min.", "r²SCAN relaxation, 4 runs: from 13 s (11 atoms, 144 k-points, 4 steps) to 3.1 min (22 atoms, 200 k-points, spin-polarised, 5 steps) on 16 vCPUs (AMD EPYC), summing to 4.2 min.", "r²SCAN single point with band energies (22 atoms, 200 k-points, bands at 156 k-points, spin-polarised): 2.9 min on 16 vCPUs (AMD EPYC).", "Together these used 3.0 vCPU-hours."]}}